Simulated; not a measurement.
{"series": "On LaCl₃(10-10), one La atom takes one tfac after another", "what_changes": "their number", "about": "These values are gathered from the members' own records, and the series may have further members that aren't given here. A pair of members is compared in the methods that have both. The methods disagree on it if two put it in opposite orders, each by more than any stated margin, and it's otherwise too close to tell if one is within that margin. Signs are counted likewise. A percentage is null where the mean size is within the margin. Agreement between methods doesn't show that they're right.", "quantities": [{"quantity": "the energy to take up the last ligand from its acid, in eV", "methods_and_checks": ["A model of a step in thermal atomic layer etching. Materials and reagents are varied systematically, so this pair needn't be a known or workable etch. Each value is the energy of its equation's right side less the left, so a large positive one is a very unfavourable step. What isn't in square brackets is a gas. Each gas is the one written molecule, though some would condense or form dimers, as those of Al and Ga do strongly. Plane-wave PAW DFT, with no zero-point terms. Learned potentials proposed the structures, r²SCAN+rVV10 converged them, and any other method is a single point on those. RPBE has no dispersion term, so can put a state that dispersion binds, as it does a large adsorbed molecule, far too high. This sort missed our check against the temperatures at which chlorosilanes and TiCl₄ begin to etch fluoride powders, which tests only an order. Over 17 cases, the energy of an atom's whole removal from one flat face in r²SCAN+rVV10 put 28 of 38 like pairs (74%) in the measured order, where the mark was 75% and chance gives 50%. Those cases rest on seven slabs, and no other ligand or sort of surface was tested. With two or more ligands on the atom, one search alone can miss a far lower form. "], "members": [{"member": "1", "note": "[surface] + Htfac → [La with 1 tfac] + HCl. tfac is trifluoroacetylacetonate.", "r²SCAN+rVV10": -0.17, "HSE06-D3(BJ)": -0.16, "rev-vdW-DF2": -0.13, "RPBE": 0.3, "ωB97M-V": -0.22}, {"member": "2", "note": "[La with 1 tfac] + Htfac → [La with 2 tfac] + HCl. With 2 tfac, a ligand is mainly bonded to a neighbouring La atom. tfac is trifluoroacetylacetonate.", "r²SCAN+rVV10": -0.26, "HSE06-D3(BJ)": -0.05, "rev-vdW-DF2": -0.15, "RPBE": 0.8, "ωB97M-V": -0.44}, {"member": "3", "note": "[La with 2 tfac] + Htfac → [La with 3 tfac] + HCl. With 2 tfac, a ligand is mainly bonded to a neighbouring La atom. tfac is trifluoroacetylacetonate.", "r²SCAN+rVV10": 0.19, "HSE06-D3(BJ)": 0.19, "rev-vdW-DF2": 0.2, "RPBE": 0.98, "ωB97M-V": 0.11}], "agreement": {"margin": 0.03, "all methods but RPBE": {"on_each_member's_sign": {"agree": 3, "disagree": 0}, "on_each_pair's_order": {"agree": 2, "disagree": 1}}, "all methods": {"on_each_member's_sign": {"agree": 1, "disagree": 2}, "on_each_pair's_order": {"agree": 2, "disagree": 1}}, "HSE06-D3(BJ) against r²SCAN+rVV10": {"on_each_member's_sign": {"agree": 3, "disagree": 0}, "on_each_pair's_order": {"agree": 2, "disagree": 1}, "mean_difference": 0.0733, "mean_absolute_difference_as_percent_of_the_mean_size": 35.5, "mean_absolute_difference_in_changes_between_members_as_percent_of_their_mean_size": 46.7}, "rev-vdW-DF2 against r²SCAN+rVV10": {"on_each_member's_sign": {"agree": 3, "disagree": 0}, "on_each_pair's_order": {"agree": 2, "disagree": 0, "too_close_to_tell": 1}, "mean_difference": 0.0533, "mean_absolute_difference_as_percent_of_the_mean_size": 25.8, "mean_absolute_difference_in_changes_between_members_as_percent_of_their_mean_size": 22.2}, "ωB97M-V against r²SCAN+rVV10": {"on_each_member's_sign": {"agree": 3, "disagree": 0}, "on_each_pair's_order": {"agree": 3, "disagree": 0}, "mean_difference": -0.103, "mean_absolute_difference_as_percent_of_the_mean_size": 50.0, "mean_absolute_difference_in_changes_between_members_as_percent_of_their_mean_size": 28.9}, "RPBE against r²SCAN+rVV10": {"on_each_member's_sign": {"agree": 1, "disagree": 2}, "on_each_pair's_order": {"agree": 2, "disagree": 1}, "mean_difference": 0.773, "mean_absolute_difference_as_percent_of_the_mean_size": 374.2, "mean_absolute_difference_in_changes_between_members_as_percent_of_their_mean_size": 131.1}}}, {"quantity": "the energy for the atom to leave with its ligands, in eV", "methods_and_checks": ["A model of a step in thermal atomic layer etching. Materials and reagents are varied systematically, so this pair needn't be a known or workable etch. Each value is the energy of its equation's right side less the left, so a large positive one is a very unfavourable step. What isn't in square brackets is a gas. Each gas is the one written molecule, though some would condense or form dimers, as those of Al and Ga do strongly. Plane-wave PAW DFT, with no zero-point terms. Learned potentials proposed the structures, r²SCAN+rVV10 converged them, and any other method is a single point on those. RPBE has no dispersion term, so can put a state that dispersion binds, as it does a large adsorbed molecule, far too high. This sort missed our check against the temperatures at which chlorosilanes and TiCl₄ begin to etch fluoride powders, which tests only an order. Over 17 cases, the energy of an atom's whole removal from one flat face in r²SCAN+rVV10 put 28 of 38 like pairs (74%) in the measured order, where the mark was 75% and chance gives 50%. Those cases rest on seven slabs, and no other ligand or sort of surface was tested. With two or more ligands on the atom, one search alone can miss a far lower form. "], "members": [{"member": "1", "note": "[La with 1 tfac] → [vacancy] + LaCl₂(tfac).", "r²SCAN+rVV10": 4.55, "HSE06-D3(BJ)": 4.7, "rev-vdW-DF2": 4.1, "RPBE": 1.52, "ωB97M-V": 4.98}, {"member": "2", "note": "[La with 2 tfac] → [vacancy] + LaCl(tfac)₂. With 2 tfac, a ligand is mainly bonded to a neighbouring La atom.", "r²SCAN+rVV10": 4.49, "HSE06-D3(BJ)": 4.44, "rev-vdW-DF2": 3.94, "RPBE": 0.58, "ωB97M-V": 4.99}, {"member": "3", "note": "[La with 3 tfac] → [vacancy] + La(tfac)₃.", "r²SCAN+rVV10": 4.15, "HSE06-D3(BJ)": 4.13, "rev-vdW-DF2": 3.6, "RPBE": -0.39, "ωB97M-V": 4.63}], "agreement": {"margin": 0.03, "all methods but RPBE": {"on_each_member's_sign": {"agree": 3, "disagree": 0}, "on_each_pair's_order": {"agree": 2, "disagree": 0, "too_close_to_tell": 1}}, "all methods": {"on_each_member's_sign": {"agree": 2, "disagree": 1}, "on_each_pair's_order": {"agree": 2, "disagree": 0, "too_close_to_tell": 1}}, "HSE06-D3(BJ) against r²SCAN+rVV10": {"on_each_member's_sign": {"agree": 3, "disagree": 0}, "on_each_pair's_order": {"agree": 3, "disagree": 0}, "mean_difference": 0.0267, "mean_absolute_difference_as_percent_of_the_mean_size": 1.7, "mean_absolute_difference_in_changes_between_members_as_percent_of_their_mean_size": 50.0}, "rev-vdW-DF2 against r²SCAN+rVV10": {"on_each_member's_sign": {"agree": 3, "disagree": 0}, "on_each_pair's_order": {"agree": 3, "disagree": 0}, "mean_difference": -0.517, "mean_absolute_difference_as_percent_of_the_mean_size": 11.8, "mean_absolute_difference_in_changes_between_members_as_percent_of_their_mean_size": 25.0}, "ωB97M-V against r²SCAN+rVV10": {"on_each_member's_sign": {"agree": 3, "disagree": 0}, "on_each_pair's_order": {"agree": 2, "disagree": 0, "too_close_to_tell": 1}, "mean_difference": 0.47, "mean_absolute_difference_as_percent_of_the_mean_size": 10.7, "mean_absolute_difference_in_changes_between_members_as_percent_of_their_mean_size": 17.5}, "RPBE against r²SCAN+rVV10": {"on_each_member's_sign": {"agree": 2, "disagree": 1}, "on_each_pair's_order": {"agree": 3, "disagree": 0}, "mean_difference": -3.83, "mean_absolute_difference_as_percent_of_the_mean_size": 87.0, "mean_absolute_difference_in_changes_between_members_as_percent_of_their_mean_size": 377.5}}}, {"quantity": "the energy of the whole removal from this site, in eV", "methods_and_checks": ["A model of a step in thermal atomic layer etching. Materials and reagents are varied systematically, so this pair needn't be a known or workable etch. Each value is the energy of its equation's right side less the left, so a large positive one is a very unfavourable step. What isn't in square brackets is a gas. Each gas is the one written molecule, though some would condense or form dimers, as those of Al and Ga do strongly. Plane-wave PAW DFT, with no zero-point terms. Learned potentials proposed the structures, r²SCAN+rVV10 converged them, and any other method is a single point on those. RPBE has no dispersion term, so can put a state that dispersion binds, as it does a large adsorbed molecule, far too high. This sort missed our check against the temperatures at which chlorosilanes and TiCl₄ begin to etch fluoride powders, which tests only an order. Over 17 cases, the energy of an atom's whole removal from one flat face in r²SCAN+rVV10 put 28 of 38 like pairs (74%) in the measured order, where the mark was 75% and chance gives 50%. Those cases rest on seven slabs, and no other ligand or sort of surface was tested. With two or more ligands on the atom, one search alone can miss a far lower form. "], "members": [{"member": "1", "note": "[surface] + Htfac → [vacancy] + LaCl₂(tfac) + HCl.", "r²SCAN+rVV10": 4.39, "HSE06-D3(BJ)": 4.54, "rev-vdW-DF2": 3.97, "RPBE": 1.82, "ωB97M-V": 4.76}, {"member": "2", "note": "[surface] + 2 Htfac → [vacancy] + LaCl(tfac)₂ + 2 HCl.", "r²SCAN+rVV10": 4.06, "HSE06-D3(BJ)": 4.24, "rev-vdW-DF2": 3.66, "RPBE": 1.67, "ωB97M-V": 4.33}, {"member": "3", "note": "[surface] + 3 Htfac → [vacancy] + La(tfac)₃ + 3 HCl.", "r²SCAN+rVV10": 3.92, "HSE06-D3(BJ)": 4.11, "rev-vdW-DF2": 3.52, "RPBE": 1.68, "ωB97M-V": 4.07}], "agreement": {"margin": 0.03, "all methods but RPBE": {"on_each_member's_sign": {"agree": 3, "disagree": 0}, "on_each_pair's_order": {"agree": 3, "disagree": 0}}, "all methods": {"on_each_member's_sign": {"agree": 3, "disagree": 0}, "on_each_pair's_order": {"agree": 2, "disagree": 0, "too_close_to_tell": 1}}, "HSE06-D3(BJ) against r²SCAN+rVV10": {"on_each_member's_sign": {"agree": 3, "disagree": 0}, "on_each_pair's_order": {"agree": 3, "disagree": 0}, "mean_difference": 0.173, "mean_absolute_difference_as_percent_of_the_mean_size": 4.2, "mean_absolute_difference_in_changes_between_members_as_percent_of_their_mean_size": 8.5}, "rev-vdW-DF2 against r²SCAN+rVV10": {"on_each_member's_sign": {"agree": 3, "disagree": 0}, "on_each_pair's_order": {"agree": 3, "disagree": 0}, "mean_difference": -0.407, "mean_absolute_difference_as_percent_of_the_mean_size": 9.9, "mean_absolute_difference_in_changes_between_members_as_percent_of_their_mean_size": 4.3}, "ωB97M-V against r²SCAN+rVV10": {"on_each_member's_sign": {"agree": 3, "disagree": 0}, "on_each_pair's_order": {"agree": 3, "disagree": 0}, "mean_difference": 0.263, "mean_absolute_difference_as_percent_of_the_mean_size": 6.4, "mean_absolute_difference_in_changes_between_members_as_percent_of_their_mean_size": 46.8}, "RPBE against r²SCAN+rVV10": {"on_each_member's_sign": {"agree": 3, "disagree": 0}, "on_each_pair's_order": {"agree": 2, "disagree": 0, "too_close_to_tell": 1}, "mean_difference": -2.4, "mean_absolute_difference_as_percent_of_the_mean_size": 58.2, "mean_absolute_difference_in_changes_between_members_as_percent_of_their_mean_size": 70.2}}}, {"quantity": "the energy of the whole removal from the bulk crystal, in eV", "methods_and_checks": ["A model of a step in thermal atomic layer etching. Materials and reagents are varied systematically, so this pair needn't be a known or workable etch. Each value is the energy of its equation's right side less the left, so a large positive one is a very unfavourable step. What isn't in square brackets is a gas. Each gas is the one written molecule, though some would condense or form dimers, as those of Al and Ga do strongly. Plane-wave PAW DFT, with no zero-point terms. Learned potentials proposed the structures, r²SCAN+rVV10 converged them, and any other method is a single point on those. RPBE has no dispersion term, so can put a state that dispersion binds, as it does a large adsorbed molecule, far too high. This sort missed our check against the temperatures at which chlorosilanes and TiCl₄ begin to etch fluoride powders, which tests only an order. Over 17 cases, the energy of an atom's whole removal from one flat face in r²SCAN+rVV10 put 28 of 38 like pairs (74%) in the measured order, where the mark was 75% and chance gives 50%. Those cases rest on seven slabs, and no other ligand or sort of surface was tested. With two or more ligands on the atom, one search alone can miss a far lower form. "], "members": [{"member": "1", "note": "[La's share of the crystal] + Htfac → LaCl₂(tfac) + HCl.", "r²SCAN+rVV10": 2.95, "HSE06-D3(BJ)": 3.1, "rev-vdW-DF2": 2.65, "RPBE": 1.11, "ωB97M-V": 3.12}, {"member": "2", "note": "[La's share of the crystal] + 2 Htfac → LaCl(tfac)₂ + 2 HCl.", "r²SCAN+rVV10": 2.62, "HSE06-D3(BJ)": 2.79, "rev-vdW-DF2": 2.34, "RPBE": 0.96, "ωB97M-V": 2.69}, {"member": "3", "note": "[La's share of the crystal] + 3 Htfac → La(tfac)₃ + 3 HCl.", "r²SCAN+rVV10": 2.48, "HSE06-D3(BJ)": 2.66, "rev-vdW-DF2": 2.2, "RPBE": 0.97, "ωB97M-V": 2.43}], "agreement": {"margin": 0.03, "all methods but RPBE": {"on_each_member's_sign": {"agree": 3, "disagree": 0}, "on_each_pair's_order": {"agree": 3, "disagree": 0}}, "all methods": {"on_each_member's_sign": {"agree": 3, "disagree": 0}, "on_each_pair's_order": {"agree": 2, "disagree": 0, "too_close_to_tell": 1}}, "HSE06-D3(BJ) against r²SCAN+rVV10": {"on_each_member's_sign": {"agree": 3, "disagree": 0}, "on_each_pair's_order": {"agree": 3, "disagree": 0}, "mean_difference": 0.167, "mean_absolute_difference_as_percent_of_the_mean_size": 6.2, "mean_absolute_difference_in_changes_between_members_as_percent_of_their_mean_size": 6.4}, "rev-vdW-DF2 against r²SCAN+rVV10": {"on_each_member's_sign": {"agree": 3, "disagree": 0}, "on_each_pair's_order": {"agree": 3, "disagree": 0}, "mean_difference": -0.287, "mean_absolute_difference_as_percent_of_the_mean_size": 10.7, "mean_absolute_difference_in_changes_between_members_as_percent_of_their_mean_size": 4.3}, "ωB97M-V against r²SCAN+rVV10": {"on_each_member's_sign": {"agree": 3, "disagree": 0}, "on_each_pair's_order": {"agree": 3, "disagree": 0}, "mean_difference": 0.0633, "mean_absolute_difference_as_percent_of_the_mean_size": 3.6, "mean_absolute_difference_in_changes_between_members_as_percent_of_their_mean_size": 46.8}, "RPBE against r²SCAN+rVV10": {"on_each_member's_sign": {"agree": 3, "disagree": 0}, "on_each_pair's_order": {"agree": 2, "disagree": 0, "too_close_to_tell": 1}, "mean_difference": -1.67, "mean_absolute_difference_as_percent_of_the_mean_size": 62.2, "mean_absolute_difference_in_changes_between_members_as_percent_of_their_mean_size": 70.2}}}]}